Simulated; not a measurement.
{"title": "NH₂* → NH* + H*, at two bonded surface atoms (Al–NH₂ and N–H) on AlN(11-20)", "sort": "decomposition of an adsorbed fragment", "process": "epitaxy on AlN from the vapour, or its doping, pretreatment or contamination", "equation": "NH₂* → NH* + H*", "surface": "AlN(11-20): the unreconstructed a-plane. It is clean but for the reacting site. The site is two bonded surface atoms (Al and N), of which the first bears NH₂ and the second H. In the equation, * marks a group on the surface.", "series": [{"series": "decomposition of an adsorbed fragment, as the crystal changes (reaction: NH₂* → NH* + H*; face: (11-20); cover of the other sites: none; site: two bonded surface atoms; other atom's group: H)", "what_changes": "the crystal", "here": "AlN, at two bonded surface atoms (Al–NH₂ and N–H)"}, {"series": "decomposition of an adsorbed fragment, as the face changes (reaction: NH₂* → NH* + H*; crystal: AlN; cover of the other sites: none; other atom's group: H; at two bonded surface atoms (Al–NH₂ and N–H))", "what_changes": "the face", "here": "(11-20)"}, {"series": "decomposition of an adsorbed fragment, as the reaction changes (crystal: AlN; face: (11-20); cover of the other sites: none; site: two bonded surface atoms; other atom's group: H)", "what_changes": "the reaction", "here": "NH₂* → NH* + H*, at two bonded surface atoms (Al–NH₂ and N–H)"}], "method": {"slab": "The slab has 5 atomic layers, and was built at the bulk's r²SCAN+rVV10 lattice constants. Its lowest layer is held, as is the underside's ending of H. The top's reconstruction and cover were chosen, and weren't tested against others. For this record DFT relaxed all but the 32 held atoms of the slab's 100 (Al₄₀N₄₁H₁₉), in a periodic cell of 10.75 by 9.95 Å at 90° (1.07 nm²) that is 22.5 Å high. Any DFT that went into making the slab beforehand, as for its lattice constants, was done in our DFT code, another plane-wave PAW code.", "dft": "Plane-wave PAW DFT in VASP 6.6.1, with a cutoff of 500 eV, a 2×2 mesh of k-points shifted from Γ by 0.5 and 0.5 of a step, Gaussian smearing of 0.02 eV and a dipole correction. The PAW datasets are VASP's Al, H_GW and N_GW_new, whose projectors are applied in real space on slabs. Structures were converged on r²SCAN+rVV10's own forces, to 0.03 eV/Å unless a doubt says otherwise, by our optimiser, in which a learned potential only chooses the next point. Each energy is then a single point from a fresh start, with its total moment held at a whole number. Where a closed shell on a slab had orbitals that polarise easily, or a narrow gap, a start with opposed moments was tried too, and a triplet if that won, if the gap was narrow or, in r²SCAN+rVV10, if one atom had filled and empty levels close together. A molecule with a small gap was tried at other total moments. Other methods began from r²SCAN+rVV10's moments, and on a slab kept an open shell's total. The lowest state is given, and that search can miss a lower one. The values in HSE06-D3(BJ), rev-vdW-DF2 and RPBE are such single points on r²SCAN+rVV10's structures, and not those methods' own minima or saddles. RPBE has no dispersion term, so can put a state that dispersion binds, as it does a large adsorbed molecule, far too high. Short launches in RPBE start each run, seed its spins, and print the charges of r²SCAN+rVV10's orbitals, which they then hold still. Their energies and forces, of which VASP can warn, aren't used.", "search": "Paths were searched with the potential PET-MAD (PET-MAD-S 1.6, learned from r²SCAN without spin), with D3(BJ) added. From 21 choices of reacting atoms it relaxed 97 poses with the bonds half made, tried to climb from 16 of them to saddles, and drove the bonds from 10 other starts, and found 18 paths, repeats included. The choices were of these sorts: the group's H moves to a surface N atom that is bonded to its site, and its N atom bonds to a surface N atom that is bonded to its site; the group's H moves to a surface N atom that is bonded to its site, and its N atom bonds to a surface N atom that is three or more bonds from its site; the group's H moves to a surface N atom that is bonded to its site, and its N atom bonds to a surface Al atom that is two bonds from its site; the group's H moves to a surface N atom that is three or more bonds from its site, and its N atom bonds to a surface N atom that is bonded to its site; the group's H moves to a surface N atom that is three or more bonds from its site, and its N atom bonds to a surface N atom that is three or more bonds from its site; the group's H moves to a surface N atom that is three or more bonds from its site, and its N atom bonds to a surface Al atom that is two bonds from its site; the group's H moves to a surface Al atom that is two bonds from its site, and its N atom bonds to a surface N atom that is bonded to its site; the group's H moves to a surface Al atom that is two bonds from its site, and its N atom bonds to a surface N atom that is three or more bonds from its site. 3 of the lowest paths were then tried in DFT. The record gives one that runs downhill from the gas if there is one, and otherwise the lowest, preferring those without side reactions. Each saddle has a negative curvature in DFT, and was followed down on both sides. A lower path, or another reaction altogether, may exist.", "zero_point_terms": "They are harmonic, from the vibrations of 11 atoms at and around the reacting bonds, with all the others held. Each is for r²SCAN+rVV10's own states, and needn't suit a method whose value is between others. DFT's are from central differences of 0.03 Å, which soften the turning of an X–H, so that a free H₂'s or HF's reads up to about 200i cm⁻¹. "}, "known_errors": ["This sort of step missed our check against measurements. Against a barrier that we estimated from the measured lifetime of SiH₃ on Si(001) and an assumed prefactor, with zero-point terms added and the lowest of our mechanisms, r²SCAN+rVV10 was 0.34 eV too low (36% of its size). On the same structures the error was 0.34 eV (37%) in HSE06-D3(BJ), 0.53 eV (56%) in rev-vdW-DF2, 0.40 eV (43%) in RPBE. These checks, and any counts of repeated searches, are from calculations in our DFT code, another code. On our DFT code's structures for 81 cases, VASP's barriers and energies differed from that code's by a mean 0.016 eV in r²SCAN+rVV10 (1.4% of their mean size), by 0.009 eV or less in HSE06-D3(BJ) and RPBE (under 1%), and by 0.031 eV in rev-vdW-DF2 (3%). In the 38 quickest of 64 cases that were repeated whole, r²SCAN+rVV10's values differed by a median 0.013 eV (1%). But three of those searches ended with another path or site, and had values up to fourfold, or 1.5 eV, apart.", "In 94 random steps of this kind, a second search with two to four times the tries found a path more than 0.1 eV lower, or one with no barrier, in 6, where barriers averaged 1.0 eV. Six slower ones hadn't ended, and neither search can find a mechanism that wasn't among its routes.", "In our DFT code, a finer k-mesh moved barriers and reaction energies by under 0.01 eV on average (under 1%), and by 0.17 eV at most.", "Energies are electronic ones, extrapolated to no smearing, with no zero-point, thermal or entropy terms and no spin–orbit coupling. They hold for this slab and coverage, and the slab's size wasn't varied for this case."], "reacting_bonds": {"site_and_mechanism": "the group's H moves to a surface N atom that is three or more bonds from its site, and its N atom bonds to a surface Al atom that is two bonds from its site", "bonds_to_form": ["H99–N4", "N98–Al5"], "bonds_to_break": ["N98–H99"]}, "outcome": "One saddle was found on the path.", "values": [{"quantity": "barrier", "definition": "The energy of the saddle less that of the surface before the step.", "eV": {"r²SCAN+rVV10": 1.79, "HSE06-D3(BJ)": 1.81, "rev-vdW-DF2": 1.67, "RPBE": 1.79}, "agreement": "The slab's 3 methods with dispersion span 0.14 eV, or 8% of r²SCAN+rVV10's value.", "zero_point_term_to_add_eV": {"r²SCAN+rVV10": -0.12}}, {"quantity": "reverse barrier", "definition": "The energy of the saddle less that of the path's end.", "eV": {"r²SCAN+rVV10": 0.18, "HSE06-D3(BJ)": 0.2, "rev-vdW-DF2": 0.16, "RPBE": 0.19}, "agreement": "The slab's 3 methods with dispersion span 0.04 eV, or 22% of r²SCAN+rVV10's value.", "zero_point_term_to_add_eV": {"r²SCAN+rVV10": -0.12}}, {"quantity": "reaction energy", "definition": "The energy of the path's end less that of the surface before the step. It's negative where the step releases energy. The product is the minimum in which this path ends, and may not be the lowest.", "eV": {"r²SCAN+rVV10": 1.61, "HSE06-D3(BJ)": 1.61, "rev-vdW-DF2": 1.51, "RPBE": 1.6}, "agreement": "The slab's 3 methods with dispersion agree on the sign, and span 0.10 eV, or 6% of r²SCAN+rVV10's value. RPBE, without dispersion, has the same sign as r²SCAN+rVV10.", "zero_point_term_to_add_eV": {"r²SCAN+rVV10": 0.0}}], "rate_constants": {"about": "log₁₀ of rates in s⁻¹ over one saddle at one site, by harmonic transition-state theory. Each takes its method's energies, and r²SCAN+rVV10's quantum vibrations of the atoms that the zero-point terms cover, with those under 50 cm⁻¹ raised to that. The spread is that of the methods with dispersion. It isn't the whole error, since tunnelling, other paths, anharmonic motion and the other atoms' entropy are left out. None is given where a barrier is too low for the theory, or from a molecule that the method binds by under 3kT. They haven't been checked against measurements, and aren't rates of growth or etching.", "tables": [{"of": "From the surface before the step over the saddle.", "rates": [{"celsius": 1100, "log10_per_second": {"r²SCAN+rVV10": 6.3, "HSE06-D3(BJ)": 6.3, "rev-vdW-DF2": 6.8, "RPBE": 6.4}, "spread_in_decades": 0.5}, {"celsius": 1350, "log10_per_second": {"r²SCAN+rVV10": 7.3, "HSE06-D3(BJ)": 7.3, "rev-vdW-DF2": 7.7, "RPBE": 7.3}, "spread_in_decades": 0.4}, {"celsius": 1600, "log10_per_second": {"r²SCAN+rVV10": 8.0, "HSE06-D3(BJ)": 8.0, "rev-vdW-DF2": 8.4, "RPBE": 8.0}, "spread_in_decades": 0.4}]}]}, "notes": ["A separate search over sites and conformers found no product of this equation alone that lies more than 0.05 eV below this path's.", "HSE06-D3(BJ)'s exact exchange is on VASP's coarser grid (PRECFOCK = Fast). "], "states": {"about": "All of these are r²SCAN+rVV10's, unless a key names another method. An atom's number is its place in the cell, and a bonded neighbour is any atom within about 1.3 times the sum of the covalent radii, which at a saddle can be a mere contact. Energies count from the surface before the step, with any arriving gas far away. An imaginary wavenumber is from DFT's curvature along a direction that the optimiser's model gave, so its size is roughly a lower limit. Stiff vibrations are the harmonic ones above 1300 cm⁻¹, of the atoms around the reacting bonds alone. A slab's gap and edges are those of the whole thin slab at its k-points, surface states and underside included, so they aren't the material's own. Those points omit Γ, so they can overstate even the slab's gap, and serve only to compare states. The dipole is the whole cell's, and is positive where its positive end is on top. Bader's charges are from VASP's smooth valence density, in basins that critic2 found, and in tests lay up to 0.23 e from those of our DFT code (about 6% of Si's, and 10% of H's). ", "in_order": [{"state": "the surface before the step", "is": "a minimum", "energy_eV": 0.0, "lengths_Å": {"H99–N4": 2.63, "N98–Al5": 3.5, "N98–H99": 1.01}, "stiff_vibrations_per_cm": [1544, 3438, 3520, 3606], "bonded_neighbours_Å": {"N4": "Al5 1.77, Al2 1.78, Al22 1.85", "Al5": "N4 1.77, N19 1.83, N7 1.84", "N98": "H100 1.01, H99 1.01, Al10 1.80", "H99": "N98 1.01"}, "bader_charges_e": {"N4": -2.32, "Al5": 2.35, "N98": -1.65, "H99": 0.43}, "gap_eV": {"r²SCAN+rVV10": 2.91, "HSE06-D3(BJ)": 3.79}, "band_edges_from_the_vacuum_eV": {"r²SCAN+rVV10": {"highest_filled": -5.2, "lowest_empty": -2.28}, "HSE06-D3(BJ)": {"highest_filled": -5.83, "lowest_empty": -2.04}}, "dipole_e_Å": 0.71}, {"state": "the path's start", "is": "a minimum", "energy_eV": 0.0, "lengths_Å": {"H99–N4": 2.62, "N98–Al5": 3.5, "N98–H99": 1.01}}, {"state": "the saddle", "is": "a saddle", "energy_eV": 1.79, "lengths_Å": {"H99–N4": 1.15, "N98–Al5": 2.1, "N98–H99": 1.49}, "angles_deg": {"N98–H99–N4": 138, "H99–N98–Al5": 65}, "imaginary_wavenumber_per_cm": 717, "stiff_vibrations_per_cm": [1846, 3436, 3563], "bonded_neighbours_Å": {"N4": "H99 1.15, Al2 1.79, Al22 1.86, Al5 1.87", "Al5": "N7 1.86, N4 1.87, N19 1.99, N98 2.10, H99 2.00", "N98": "H100 1.01, Al10 1.86, Al5 2.10", "H99": "N4 1.15, Al5 2.00"}, "bader_charges_e": {"N4": -2.19, "Al5": 2.36, "N98": -1.87, "H99": 0.5}, "gap_eV": {"r²SCAN+rVV10": 2.76, "HSE06-D3(BJ)": 3.56}, "dipole_e_Å": 0.79}, {"state": "the path's end", "is": "a minimum", "energy_eV": 1.61, "lengths_Å": {"H99–N4": 1.02, "N98–Al5": 1.94, "N98–H99": 2.12}, "stiff_vibrations_per_cm": [3393, 3431, 3490], "bonded_neighbours_Å": {"N4": "H99 1.02, Al2 1.81, Al22 1.90, Al5 1.91", "Al5": "N7 1.88, N4 1.91, N98 1.94, N19 2.08", "N98": "H100 1.02, Al10 1.84, Al5 1.94", "H99": "N4 1.02"}, "bader_charges_e": {"N4": -2.08, "Al5": 2.37, "N98": -1.9, "H99": 0.45}, "gap_eV": {"r²SCAN+rVV10": 2.73, "HSE06-D3(BJ)": 3.57}, "dipole_e_Å": 0.68}]}, "structures": {"about": "Positions in Å of the reacting groups and the atoms that hold them, with the vacuum along +z. The slab is periodic in its plane, so two bonded atoms may be printed a cell apart. The minima and saddles are r²SCAN+rVV10's.", "the path's start": "Al2 6.12 0.08 13.31; N4 6.28 1.84 13.47; Al5 4.65 2.52 13.30; N7 4.47 4.34 13.48; Al10 6.33 5.04 13.64; N19 3.58 1.91 11.94; Al22 7.19 2.51 12.00; N98 6.84 4.43 15.26; H99 7.03 3.45 15.40; H100 7.47 4.97 15.84", "the saddle": "Al2 6.14 -0.04 13.29; N4 6.37 1.73 13.40; Al5 4.78 2.71 13.57; N7 4.34 4.50 13.33; Al10 6.21 4.99 13.65; N19 3.68 1.95 12.10; Al22 7.22 2.48 11.92; N98 6.09 3.65 14.93; H99 6.64 2.43 14.27; H100 6.31 3.65 15.92", "the path's end": "Al2 6.14 -0.12 13.28; N4 6.39 1.67 13.41; Al5 4.86 2.78 13.67; N7 4.32 4.55 13.33; Al10 6.18 5.02 13.67; N19 3.72 1.96 12.13; Al22 7.23 2.49 11.92; N98 5.91 3.75 14.98; H99 6.89 2.03 14.23; H100 6.54 3.39 15.69"}, "run_times": ["relaxations with the learned potential PET-MAD and D3(BJ) (100 atoms): 56 s on 8 vCPUs (AMD EPYC).", "search for the step's paths with the learned potential PET-MAD and D3(BJ) (100 atoms): 2,732 s on 16 vCPUs (AMD EPYC).", "r²SCAN+rVV10 relaxation in VASP, with the learned potential PET-MAD choosing the steps, 4 runs (100 atoms): 212 to 420 s each on 32 vCPUs (AMD EPYC, Intel Xeon).", "r²SCAN+rVV10 single point in VASP, after a rough start in RPBE, 7 runs (100 atoms): 183 to 513 s each on 32 vCPUs (AMD EPYC, Intel Xeon).", "r²SCAN+rVV10 search for saddles and their ends in VASP, with the learned potential PET-MAD choosing the steps (100 atoms): 3,355 s on 32 vCPUs (Intel Xeon).", "rev-vdW-DF2 single point in VASP, after a rough start in RPBE, 3 runs (100 atoms): 235 to 249 s each on 16 vCPUs (AMD EPYC, Intel Xeon).", "RPBE single point in VASP, after a rough start in RPBE, 3 runs (100 atoms): 157 to 202 s each on 16 vCPUs (AMD EPYC).", "HSE06-D3(BJ) single point in VASP, after a rough start in RPBE, 3 runs (100 atoms): 707 to 1,583 s each on 32 vCPUs (AMD EPYC).", "r²SCAN+rVV10 force constants by finite differences in VASP, 3 runs (100 atoms): 3,701 to 4,380 s each on 32 vCPUs (AMD EPYC, Intel Xeon).", "search for the lowest product with the learned potential PET-MAD and D3(BJ) (100 atoms): 379 s on 16 vCPUs (AMD EPYC)."]}